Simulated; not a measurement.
{"material": "amorphous Si₀.₉Mg₀.₁O₁.₉ on monolayer WS₂", "family": "amorphous insulators on monolayer channels", "design": {"channel": "WS2", "host": "Si", "guest": "Mg", "share": 0.1, "nitrogen": 0}, "what": "one cell of amorphous Si₀.₉Mg₀.₁O₁.₉", "formula": "Mg4O76Si36", "method": "Quenched from the melt with the learned potential PET-MAD, which also gave the vibrations, and relaxed with its cell in r²SCAN (our DFT code). The gap with vibrations is from one snapshot, so its difference from the gap at rest is noisy. A gap is at Γ. It passes over one filled level for every 20 anions, and up to as many empty ones that are spread over fewer than ten atoms. The optical permittivity is from r²SCAN in VASP.", "check_against_measurements": {"summary": "This method failed its check, against 20 barriers for holes by photoemission on MoS₂ and WS₂ of one or more layers. A change of insulator was 1.31 eV off (root mean square), where 0.5 was allowed and predicting no change gives 1.28. The values were 1.0 eV off, and the worst, one each of TiO₂ and ZnO, 2.5 eV. Three changes of channel on silica were 0.95 eV off, against 0.57. Six conduction edges by internal photoemission were from 0.4 eV too low to 1.4 eV too high. These figures are from before hydrogen was tethered to the anions in the melt. The channel's gap, which the barrier for electrons subtracts, is unchecked, as are the density, the permittivity and the bonds.", "properties": {}}, "caveats": ["By our own rule, a cell is partly crystallised if its cations' strongest Bragg peak is over half a perfect crystal's. Glassy ones have 0.15 to 0.4 of it, and some lie between.", "The hybrid's gaps of these glasses can miss those of real films by about 2 eV either way. Silica's is 9.9 eV against a measured 8.9 (Afanas'ev and Stesmans, 2000)."], "quench_ps": 13.8, "partly_crystallised": false, "density_g_cm3": 2.4, "optical_permittivity_zz": 2.244, "gap_ev": {"r2scan": 5.203, "hse06": 6.317, "dielectric_dependent_pbe0": 9.064, "dielectric_dependent_pbe0_with_vibrations": 8.417}, "cations": {"Mg": {"anions_around": 4.5, "median_bond_angstrom": 2.038}, "Si": {"anions_around": 4.0, "median_bond_angstrom": 1.619}}, "largest_force_left_ev_angstrom": 0.065, "structure_from_learned_potential": {"lattice_angstrom": [[11.739, 0.0, 0.0], [0.0, 11.739, 0.0], [0.0, 0.0, 11.739]], "sites_fractional": [["O", 0.2859, 0.0007, 0.5371], ["Mg", 0.5648, 0.1582, 0.0786], ["O", 0.0606, 0.8198, 0.113], ["O", 0.7995, 0.3768, 0.6006], ["Si", 0.0946, 0.4011, 0.811], ["O", 0.8266, 0.7698, 0.7066], ["Si", 0.7016, 0.61, 0.2146], ["O", 0.6104, 0.7508, 0.6619], ["Si", 0.5116, 0.4761, 0.7775], ["O", 0.4193, 0.3069, 0.5283], ["O", 0.3249, 0.7911, 0.6017], ["Si", 0.8588, 0.437, 0.9182], ["O", 0.2426, 0.2874, 0.0973], ["Si", 0.3598, 0.9885, 0.1986], ["O", 0.4917, 0.0274, 0.181], ["O", 0.3416, 0.9466, 0.3289], ["Si", 0.2362, 0.727, 0.5162], ["Si", 0.427, 0.1681, 0.8668], ["O", 0.4857, 0.0447, 0.8839], ["Si", 0.1925, 0.8303, 0.0568], ["O", 0.1331, 0.0332, 0.3841], ["O", 0.2664, 0.9532, 0.7582], ["O", 0.6964, 0.734, 0.282], ["O", 0.3677, 0.5141, 0.0251], ["O", 0.6374, 0.6985, 0.8804], ["Si", 0.8426, 0.0414, 0.4066], ["O", 0.1853, 0.8247, 0.4329], ["O", 0.0765, 0.0962, 0.6731], ["Si", 0.8226, 0.0958, 0.0542], ["O", 0.6617, 0.9858, 0.7729], ["O", 0.6141, 0.4165, 0.7076], ["Si", 0.0968, 0.4763, 0.2182], ["O", 0.4855, 0.834, 0.8253], ["O", 0.1318, 0.6698, 0.5841], ["O", 0.633, 0.506, 0.2726], ["O", 0.4123, 0.465, 0.3651], ["O", 0.0435, 0.5826, 0.2887], ["Si", 0.7883, 0.795, 0.371], ["Si", 0.1961, 0.2389, 0.9726], ["O", 0.1493, 0.5071, 0.7416], ["O", 0.8983, 0.7146, 0.3854], ["Si", 0.5254, 0.9594, 0.7816], ["Si", 0.2732, 0.5867, 0.0853], ["O", 0.4907, 0.25, 0.9549], ["Mg", 0.1701, 0.0414, 0.8504], ["Si", 0.0678, 0.1537, 0.3801], ["Si", 0.9156, 0.5898, 0.3311], ["O", 0.5726, 0.4846, 0.9106], ["O", 0.1499, 0.5201, 0.0998], ["O", 0.7692, 0.1205, 0.9264], ["O", 0.2419, 0.258, 0.6489], ["Si", 0.7272, 0.3366, 0.7116], ["O", 0.9911, 0.4464, 0.8898], ["O", 0.7344, 0.8082, 0.4967], ["Si", 0.9623, 0.0162, 0.6541], ["Si", 0.1096, 0.2257, 0.6308], ["O", 0.826, 0.9206, 0.3284], ["O", 0.0239, 0.6859, 0.7785], ["O", 0.2892, 0.6253, 0.4406], ["O", 0.9075, 0.01, 0.5282], ["Si", 0.641, 0.3665, 0.2576], ["Si", 0.0684, 0.6, 0.6813], ["O", 0.9951, 0.384, 0.2002], ["Si", 0.3744, 0.2941, 0.6578], ["Si", 0.9429, 0.7954, 0.7753], ["O", 0.5725, 0.3123, 0.366], ["O", 0.0438, 0.3114, 0.7166], ["O", 0.7997, 0.3556, 0.8261], ["O", 0.2996, 0.8934, 0.1156], ["O", 0.9117, 0.989, 0.0552], ["O", 0.5752, 0.3212, 0.1453], ["O", 0.0922, 0.156, 0.9542], ["O", 0.8689, 0.0634, 0.741], ["Si", 0.4383, 0.3331, 0.3935], ["Si", 0.237, 0.9517, 0.4192], ["O", 0.1331, 0.2268, 0.2847], ["O", 0.3148, 0.6181, 0.2175], ["O", 0.7164, 0.087, 0.4024], ["O", 0.8317, 0.3974, 0.0459], ["O", 0.7753, 0.3311, 0.2509], ["Si", 0.3323, 0.9267, 0.6455], ["O", 0.0732, 0.2278, 0.4983], ["Si", 0.5476, 0.722, 0.7796], ["Mg", 0.4777, 0.3985, 0.0323], ["O", 0.4762, 0.6068, 0.7552], ["Si", 0.8764, 0.3273, 0.1559], ["O", 0.2399, 0.7072, 0.0212], ["Si", 0.7353, 0.7315, 0.6112], ["O", 0.2954, 0.1578, 0.908], ["O", 0.7073, 0.0787, 0.1278], ["O", 0.3984, 0.4062, 0.7396], ["O", 0.6557, 0.6145, 0.0847], ["Si", 0.3032, 0.5422, 0.3322], ["O", 0.4368, 0.1962, 0.732], ["O", 0.8804, 0.4941, 0.4246], ["Si", 0.2546, 0.2231, 0.2209], ["O", 0.8946, 0.2001, 0.1083], ["O", 0.0062, 0.8955, 0.7033], ["O", 0.7941, 0.5584, 0.9108], ["O", 0.6963, 0.2022, 0.7202], ["Si", 0.9965, 0.8921, 0.0099], ["O", 0.1918, 0.3523, 0.8931], ["O", 0.8354, 0.5778, 0.2188], ["Mg", 0.6407, 0.0282, 0.2702], ["O", 0.3583, 0.2578, 0.307], ["O", 0.7539, 0.5984, 0.5788], ["Si", 0.7464, 0.094, 0.7922], ["O", 0.9601, 0.5324, 0.63], ["O", 0.2782, 0.096, 0.1771], ["O", 0.9365, 0.1268, 0.3477], ["Si", 0.6663, 0.5871, 0.9508], ["O", 0.4662, 0.9675, 0.6581], ["O", 0.2033, 0.4465, 0.3045], ["Si", 0.8484, 0.4991, 0.5586], ["O", 0.1295, 0.915, 0.9565], ["O", 0.9248, 0.8317, 0.9077]]}, "structure_after_r2scan": {"lattice_angstrom": [[11.704, -0.313, -0.347], [-0.313, 11.917, -0.154], [-0.347, -0.154, 11.548]], "sites_fractional": [["O", 0.2699, 0.9935, 0.547], ["Mg", 0.5607, 0.1591, 0.0764], ["O", 0.0588, 0.822, 0.1271], ["O", 0.7905, 0.3837, 0.5942], ["Si", 0.0918, 0.4088, 0.804], ["O", 0.8365, 0.7686, 0.703], ["Si", 0.7061, 0.6022, 0.2152], ["O", 0.6152, 0.7551, 0.6599], ["Si", 0.5134, 0.4792, 0.7694], ["O", 0.4235, 0.2985, 0.5262], ["O", 0.3148, 0.7894, 0.6126], ["Si", 0.8638, 0.4387, 0.9224], ["O", 0.2404, 0.2803, 0.087], ["Si", 0.3619, 0.992, 0.2043], ["O", 0.4936, 0.0305, 0.1841], ["O", 0.3438, 0.9643, 0.3389], ["Si", 0.2338, 0.7225, 0.513], ["Si", 0.4175, 0.1631, 0.8624], ["O", 0.481, 0.0463, 0.888], ["Si", 0.1875, 0.8234, 0.068], ["O", 0.1307, 0.0227, 0.3742], ["O", 0.2625, 0.9463, 0.7696], ["O", 0.6957, 0.7228, 0.282], ["O", 0.3608, 0.5147, 0.0294], ["O", 0.6524, 0.6947, 0.8774], ["Si", 0.8454, 0.0337, 0.4017], ["O", 0.1929, 0.8151, 0.4197], ["O", 0.0739, 0.1087, 0.6742], ["Si", 0.8278, 0.0964, 0.0501], ["O", 0.6593, 0.9961, 0.7773], ["O", 0.6109, 0.4227, 0.6976], ["Si", 0.0985, 0.4776, 0.2355], ["O", 0.5017, 0.8322, 0.8315], ["O", 0.1237, 0.6608, 0.5688], ["O", 0.6422, 0.4995, 0.2762], ["O", 0.4228, 0.4658, 0.3789], ["O", 0.0521, 0.5878, 0.301], ["Si", 0.7903, 0.7919, 0.3699], ["Si", 0.1886, 0.2333, 0.9573], ["O", 0.147, 0.5222, 0.7491], ["O", 0.9053, 0.7235, 0.3875], ["Si", 0.5254, 0.9602, 0.7894], ["Si", 0.2701, 0.5815, 0.0946], ["O", 0.483, 0.2505, 0.9528], ["Mg", 0.1538, 0.0281, 0.8443], ["Si", 0.0702, 0.1413, 0.367], ["Si", 0.9239, 0.5984, 0.3366], ["O", 0.5723, 0.4849, 0.9062], ["O", 0.1474, 0.5099, 0.1128], ["O", 0.7885, 0.1308, 0.9177], ["O", 0.2394, 0.2642, 0.6395], ["Si", 0.7191, 0.3426, 0.7038], ["O", 0.9941, 0.4474, 0.8883], ["O", 0.7389, 0.8082, 0.4949], ["Si", 0.9569, 0.0274, 0.6553], ["Si", 0.1059, 0.2322, 0.6216], ["O", 0.8164, 0.9151, 0.3193], ["O", 0.0466, 0.7149, 0.7717], ["O", 0.3025, 0.6254, 0.4536], ["O", 0.9171, 0.9978, 0.5218], ["Si", 0.6436, 0.3627, 0.2604], ["Si", 0.0697, 0.6124, 0.6832], ["O", 0.9948, 0.383, 0.2241], ["Si", 0.3746, 0.2894, 0.653], ["Si", 0.9494, 0.8037, 0.7828], ["O", 0.5773, 0.3137, 0.3704], ["O", 0.0414, 0.3252, 0.6951], ["O", 0.7945, 0.3633, 0.8232], ["O", 0.3021, 0.8848, 0.1287], ["O", 0.9132, 0.9902, 0.0564], ["O", 0.5702, 0.32, 0.1445], ["O", 0.0818, 0.1476, 0.9393], ["O", 0.8548, 0.0857, 0.7125], ["Si", 0.4443, 0.3337, 0.3943], ["Si", 0.2341, 0.9477, 0.4178], ["O", 0.135, 0.2123, 0.2716], ["O", 0.3229, 0.6118, 0.2293], ["O", 0.723, 0.0819, 0.4011], ["O", 0.8424, 0.3921, 0.0484], ["O", 0.775, 0.3259, 0.2519], ["Si", 0.3221, 0.9229, 0.655], ["O", 0.0721, 0.2197, 0.4849], ["Si", 0.5569, 0.7234, 0.7778], ["Mg", 0.4696, 0.3997, 0.0289], ["O", 0.4813, 0.6072, 0.7468], ["Si", 0.8781, 0.3244, 0.1633], ["O", 0.2256, 0.699, 0.0363], ["Si", 0.7351, 0.7314, 0.6073], ["O", 0.2845, 0.1549, 0.8948], ["O", 0.7074, 0.0767, 0.1121], ["O", 0.3988, 0.4023, 0.7368], ["O", 0.6539, 0.6067, 0.0839], ["Si", 0.3145, 0.5399, 0.3458], ["O", 0.4289, 0.1902, 0.7271], ["O", 0.8842, 0.5064, 0.4298], ["Si", 0.2543, 0.216, 0.2093], ["O", 0.9004, 0.1999, 0.1169], ["O", 0.9986, 0.9248, 0.7359], ["O", 0.8028, 0.5578, 0.9237], ["O", 0.6834, 0.2099, 0.7145], ["Si", 0.9955, 0.8923, 0.0218], ["O", 0.1859, 0.3469, 0.8819], ["O", 0.8414, 0.5802, 0.2184], ["Mg", 0.6497, 0.022, 0.2582], ["O", 0.3592, 0.2628, 0.2988], ["O", 0.7445, 0.6, 0.5712], ["Si", 0.7444, 0.1079, 0.783], ["O", 0.9473, 0.5472, 0.6487], ["O", 0.2819, 0.0919, 0.1656], ["O", 0.9367, 0.1105, 0.3333], ["Si", 0.6736, 0.5851, 0.9496], ["O", 0.458, 0.9642, 0.6653], ["O", 0.2058, 0.4473, 0.3233], ["Si", 0.841, 0.5073, 0.5601], ["O", 0.1277, 0.9102, 0.9678], ["O", 0.9225, 0.8202, 0.9179]]}, "run_times": ["r²SCAN and HSE06 on the channel in our DFT code, 2 runs (3 to 12 atoms): 22 to 28 s each on 16 vCPUs (AMD EPYC, Intel Xeon).", "melt, quench and vibrations of the glass with PET-MAD, 6 runs (116 atoms): 1,085 to 1,237 s each on 4 vCPUs (Intel Xeon).", "r²SCAN relaxation of the glass in our DFT code, 6 runs (116 atoms): 180 to 485 s each on 16 vCPUs (AMD EPYC, Intel Xeon).", "levels of the glass in our DFT code, once with HSE06 and twice with dielectric-dependent PBE0, 6 runs (116 atoms): 208 to 313 s each on 16 vCPUs (AMD EPYC).", "melt and quench of the film with PET-MAD, 16 runs (140 atoms): 2,086 to 3,187 s each on 4 vCPUs (AMD EPYC).", "relaxation of the sheet on the film with PET-MAD and D3, 16 runs (176 atoms): 417 to 777 s each on 4 vCPUs (AMD EPYC).", "r²SCAN+rVV10 relaxation of the stack in our DFT code, 16 runs (176 atoms): 68 to 147 s each on 16 vCPUs (AMD EPYC, Intel Xeon)."]}